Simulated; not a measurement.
{"molecule": "Ru(MeCp)2", "what": "The cross section and rate for the ionisation of bis(methylcyclopentadienyl)ruthenium by electrons, with its polarisability, in the gas", "formula": "C12H14Ru", "ligands": {"MeCp": "methylcyclopentadienyl"}, "about": "Each species is calculated as one molecule in vacuum, in its lowest form found. Molecules are chosen to fill series, and some have never been made.", "series": ["The ions of M(MeCp)2, in the gas", "The ions of Ru(MeCp)X, in the gas", "The ions of RuX2, in the gas", "The ions of Ru(MeCp)₂₋ₙ(dmpd)ₙ, in the gas", "The ions of Ru(MeCp)₂₋ₙHₙ, in the gas", "The ions of Ru(MeCp)₂₋ₙ(NH2)ₙ, in the gas"], "method": {"structure": "The lowest form found of the neutral, a singlet, from starts that the learned potential OrbMol-v2 proposed. It was relaxed in ωB97X-D3(BJ), in PySCF.", "cross_section": "The binary-encounter-Bethe (BEB) model of Kim and Rudd (Phys. Rev. A 50, 3954), a formula with no fitted constant, on the binding and kinetic energies of Hartree–Fock orbitals from PySCF 2.15.1. Those are in def2-TZVP. The level with the largest share (97%) of the orbital that ωB97X-D3(BJ)'s ion lacks is moved to ωB97M-V's vertical ionisation energy, as is any that lies above that, and the others keep Hartree–Fock's energies, which are often too deep. The rates depend strongly on those levels, so they're rougher than the peak. It's the total over all the ions that a collision gives, but leaves out excitation followed by autoionisation. Orbitals of like energies are listed together. Atoms beyond Ne have that basis uncontracted, and SBKJC core potentials, after Huo and Kim (Chem. Phys. Lett. 319, 576). Ionisation from those cores is left out.", "on_G₀W₀'s_levels": "The same sum, on ωB97X-D3(BJ)'s orbitals in that basis, with their binding energies from PySCF's G₀W₀ (density-fitted, by analytic continuation), and with no level moved. Each estimates a band of the photoelectron spectrum, without spin–orbit coupling, though beyond about 20 eV a real band often breaks up into satellites. Levels that DFT puts deeper than 40 eV only keep DFT's energies, and are marked so. A level's make-up is Löwdin's, in the free atoms' orbitals.", "dipole_and_polarisability": "ωB97M-V without its VV10 term, in PySCF, with all electrons in x2c-TZVPPall and diffuse functions. The polarisability is the electronic part alone, from the dipole in small static fields."}, "checks_against_measurements": ["On 1 measured peak cross section of a transition metal's compound, BEB on Hartree–Fock's levels is off by 0.30 Å² (2.0%), but that is too few to judge. BEB on G₀W₀'s levels is off by 9.7%.", "The rates, and the cross sections away from the peak, aren't checked.", "On 23 measured first photoelectron bands of transition metals' compounds (mostly closed shells), G₀W₀ is off by a mean of 0.25 eV (2.6%) and at most 0.7 eV, which passes the limit of 5% that was set beforehand. Their deeper levels aren't checked.", "On 16 measured polarisabilities (of hydrides, halides, three metallocenes and OsO4), ωB97M-V is off by a mean of 0.31 Å³ (3.6%), which passes the limit of 6% that was set beforehand, as do its trends. Its mean signed error is -2.2%, and its largest is 0.93 Å³. Its differences between related molecules are 11% off, and 23 of the 23 that are clearly not zero have the right sign."], "doubts": ["Some of these results are doubtful; see the notes after them."], "vertical_ionisation_energy_eV": {"ωB97M-V": 7.12, "PBE0-D3(BJ)": 7.01, "r²SCAN-D4": 7.03, "B2GP-PLYP-D3(BJ)": 7.27}, "Hartree–Fock_orbitals_[binding_eV,kinetic_eV,electrons]": [[8.4, 31.1, 2], [8.7, 29.8, 2], [9.2, 61.3, 4, "moved to the ionisation energy"], [9.9, 63.4, 2], [10.1, 38.9, 2], [10.4, 37.9, 2], [12.8, 29.7, 2], [13.5, 35.3, 4], [14.0, 38.4, 4], [14.3, 28.6, 2], [14.8, 34.7, 6], [15.3, 33.1, 2], [15.4, 28.0, 4], [15.7, 27.9, 2], [16.1, 24.2, 2], [18.3, 30.7, 2], [18.7, 32.4, 2], [19.7, 33.1, 4], [20.2, 35.1, 4], [24.5, 39.2, 4], [26.1, 41.2, 4], [27.6, 38.2, 4], [31.4, 40.2, 2], [32.1, 37.8, 2], [59.1, 59.5, 6], [86.4, 37.1, 2], [305.6, 435.9, 24]], "BEB_cross_section_Å²": {"8 eV": 0.321, "10 eV": 1.68, "12 eV": 3.7, "15 eV": 6.89, "20 eV": 13.7, "30 eV": 23.6, "50 eV": 31.8, "70 eV": 33.5, "100 eV": 32.6, "200 eV": 25.9, "500 eV": 15.2, "1000 eV": 9.22}, "its_peak": {"eV": 73, "Å²": 33.5}, "BEB_rate_coefficient_for_Maxwellian_electrons_m³_per_s": {"kT = 2 eV": {"value": 2e-15, "with_the_methods'_highest_and_lowest_ionisation_energies": [1.9e-15, 2.1e-15]}, "kT = 3 eV": {"value": 1.1e-14, "with_the_methods'_highest_and_lowest_ionisation_energies": [1.1e-14, 1.2e-14]}, "kT = 5 eV": {"value": 5.7e-14, "with_the_methods'_highest_and_lowest_ionisation_energies": [5.6e-14, 5.7e-14]}, "kT = 10 eV": {"value": 2.5e-13, "with_the_methods'_highest_and_lowest_ionisation_energies": [2.5e-13, 2.5e-13]}}, "on_G₀W₀'s_levels": {"G₀W₀_levels_[binding_eV,kinetic_eV,electrons,make-up]": [[7.3, 59.8, 6, "81% Ru 4d"], [8.2, 34.4, 2, "87% C 2p"], [8.5, 31.2, 2, "97% C 2p"], [9.9, 41.9, 4, "66% C 2p, 27% Ru 4d"], [11.8, 30.9, 2, "87% C 2p"], [12.3, 36.0, 4, "71% C 2p, 26% H 1s"], [12.7, 39.0, 4, "86% C 2p"], [13.1, 29.9, 2, "75% C 2p"], [13.2, 34.5, 2, "76% C 2p, 20% H 1s"], [13.5, 35.1, 4, "70% C 2p, 24% H 1s"], [13.9, 33.8, 2, "62% C 2p, 27% H 1s"], [14.2, 29.3, 4, "66% C 2p, 27% H 1s"], [14.6, 28.5, 2, "61% C 2p, 33% H 1s"], [14.7, 24.7, 2, "75% C 2p"], [16.6, 33.1, 4, "60% C 2p, 21% H 1s"], [17.5, 32.7, 4, "50% C 2p, 24% H 1s"], [17.9, 35.8, 4, "51% C 2p, 24% C 2s"], [21.3, 40.1, 4, "45% C 2s, 29% C 2p"], [22.3, 42.1, 4, "54% C 2s, 30% C 2p"], [23.7, 38.9, 4, "56% C 2s, 24% C 2p"], [26.7, 39.7, 4, "63% C 2s, 24% C 2p"], [51.8, 60.2, 4, "98% Ru 4p", "DFT's"], [52.9, 59.1, 2, "96% Ru 4p", "DFT's"], [75.6, 37.4, 2, "94% Ru 4s", "DFT's"], [279.7, 435.5, 24, "99% C 1s", "DFT's"]], "BEB_cross_section_Å²": {"8 eV": 0.379, "10 eV": 2.19, "12 eV": 4.45, "15 eV": 8.87, "20 eV": 17.0, "30 eV": 28.3, "50 eV": 36.9, "70 eV": 38.4, "100 eV": 37.0, "200 eV": 29.1, "500 eV": 17.0, "1000 eV": 10.2}, "its_peak": {"eV": 70, "Å²": 38.4}, "BEB_rate_coefficient_for_Maxwellian_electrons_m³_per_s": {"kT = 2 eV": 2.6e-15, "kT = 3 eV": 1.4e-14, "kT = 5 eV": 7e-14, "kT = 10 eV": 3e-13}, "agreement": "Its first level, at 7.23 eV, is 1% above ωB97M-V's vertical ionisation energy without its spin–orbit shift. Its peak is 15% above that on Hartree–Fock's levels, and its rate at kT = 3 eV is 25% above theirs."}, "in_ωB97M-V": {"dipole_moment_D": 0.5, "mean_polarisability_Å³": 23.1}, "atoms_in_ωB97X-D3(BJ)_Å": "Ru 0.000 0.000 0.000; C -0.951 -0.111 1.939; C -1.891 -0.505 0.929; C -2.609 -1.820 0.846; C -2.071 0.619 0.056; C -1.249 1.694 0.522; C -0.555 1.242 1.689; H -0.608 -0.738 2.762; H -2.857 -2.068 -0.197; H -1.989 -2.633 1.251; H -3.550 -1.792 1.420; H -2.732 0.647 -0.811; H -1.171 2.684 0.074; H 0.144 1.826 2.287; C 1.719 -1.308 -0.113; C 0.762 -1.698 -1.109; C 0.115 -3.045 -1.243; C 0.596 -0.582 -1.996; C 1.439 0.486 -1.548; C 2.135 0.036 -0.381; H 2.072 -1.938 0.704; H 0.727 -3.716 -1.870; H -0.878 -2.959 -1.708; H -0.009 -3.521 -0.259; H -0.058 -0.560 -2.868; H 1.540 1.463 -2.017; H 2.858 0.610 0.196", "notes_on_the_results": {"doubts": ["In PBE0-D3(BJ) and r²SCAN-D4, Ru(MeCp)2⁺ at the neutral's structure slid away from the electronic state that it started in."]}, "run_times": ["ωB97X-D3(BJ) relaxations of a neutral species, with its vibrations, and its single points in four functionals and with spin–orbit coupling, and its ions at that structure, its Hartree–Fock orbitals and its dipole in small fields, in PySCF (27 atoms): 2,073 s on 16 vCPUs (AMD EPYC).", "ωB97X-D3(BJ) single points of a neutral and its cation, with the neutral's Hartree–Fock orbitals and G0W0 levels, in PySCF (27 atoms): 309 s on 16 vCPUs (AMD EPYC)."]}